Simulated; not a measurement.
{"formula": "Ac2Mg6Si3", "space_group": "P-62m", "property": "Bader charges", "method": {"name": "r²SCAN, with Bader's analysis of the density", "program": "our DFT code", "known_error": "In our tests on over 100 crystals, our DFT code's and VASP's mean charges of an element differed by 0.01 e in the median, and by about 0.3 e at most, in perchlorates, where our DFT code's match a calculation with all the electrons."}, "notes": ["A Bader charge is not an oxidation state: in a salt it's usually smaller, and in an alloy it also counts how the atoms share the space.", "Our own script averages the atoms' charges, and gives any maximum of the density on a bond between two like atoms of a non-metal or metalloid to those atoms.", "Electrons between the atoms, as in an electride, count as an atom's unless the density has a maximum there.", "The values leave out spin–orbit coupling."], "caution": "Some of these results are doubtful; see the notes after them.", "structure": {"cell": {"a": 8.345, "c": 4.421}, "sites": [["Ac", "2c", "1/3", "2/3", 0], ["Mg", "3f", 0.203, 0, 0], ["Mg", "3g", 0.7071, 0, 0.5], ["Si", "3g", 0.3831, 0, 0.5]], "relaxed_in": "r²SCAN", "starting_structure": "a calculated one from the Alexandria database"}, "values": {"mean_charges_e": {"Ac": 1.53, "Mg": null, "Si": -2.9}, "mean_basin_volumes_Å3": {"Ac": 28.6, "Mg": 9.3, "Si": 43.4}, "electrons_outside_the_atoms_per_formula_unit": null}, "ground_state": {"method": "r²SCAN", "program": "our DFT code", "energy_above_hull_meV_per_atom": 0, "magnetic_order": "none"}, "notes_on_the_results": {"notes": ["The density has maxima away from the nuclei, whose 2.17 electrons per formula unit belong to no atom.", "Some are so faint that a small change of the density could remove them. Mg has +1.30 e with them and about +0.96 without, so its charge is not settled.", "The basins leave out 9% of the cell, where the density is under 0.001 electrons per bohr³ or belongs to no atom."]}, "run_times": {"this_property": ["Our DFT code, r²SCAN single point with Bader charges (11 atoms, 396 k-points): 59 s on 4 vCPUs (Intel Xeon)."]}}